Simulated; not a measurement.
{"formula": "Ba4MnPa3O12", "space_group": "Im-3m", "property": "magnetic ground state among collinear orders", "method": {"name": "r²SCAN", "program": "dft", "known_error": "On oxides and halides that come out as metals without a U in our tests, it told rightly whether a magnet has a net moment or is an antiferromagnet in 25 of 44, and gave moments to 32 of 38 that have no magnetic order. Its competing phases and elements may have used any of our builds. Put on one zero, their energies agreed within 0.13 meV per atom in nine of ten, but about one magnetic run in fifty ended in another state."}, "notes": ["The moments are spins alone, and a site's is that within a sphere whose radius is about 0.4 of its atom's shortest bond.", "The values with spin–orbit coupling rest on a further run, with no atom moved and the spins started along c. All the others leave it out.", "The polarisation is averaged over about 0.1 eV.", "Few compounds of Pa have been made, so a missing competing phase is likelier than usual.", "Without a U, r²SCAN can turn an insulating oxide or halide with moments into a metal.", "r²SCAN can give a metal moments that are too large, or that the real one lacks, and can choose the wrong order."], "caution": "Some of these results are doubtful; see the notes after them.", "structure": {"cell": {"a": 8.783}, "sites": [["Ba", "8c", 0.25, 0.25, 0.25], ["Mn", "2a", 0, 0, 0], ["Pa", "6b", 0, 0.5, 0.5], ["O", "12d", 0.25, 0, 0.5], ["O", "12e", 0.2558, 0, 0]], "relaxed_in": "r²SCAN", "starting_structure": "a calculated one from the Alexandria database"}, "values": {"magnetic_order": "ferromagnetic", "kind_of_order_is_decided_in_this_method": true, "net_moment_μB_per_formula_unit": 6.0, "magnetisation_T": 0.21, "site_moments_μB": {"Mn": 4.27, "Pa": 0.27}, "spin_polarisation_at_fermi_level_percent": 100, "whole_band_gap_of_the_insulating_spin_eV": 4.4, "with_spin_orbit": {"sizes_of_spin_moments_μB": {"Mn": 4.27, "Pa": 0.24}, "net_spin_moment_μB_per_formula_unit": 5.89}, "without_it_on_the_same_k_points": {"sizes_of_spin_moments_μB": {"Mn": 4.27, "Pa": 0.27}, "net_spin_moment_μB_per_formula_unit": 6.0}, "list_of_orders": [{"order": "parallel spins", "energy_meV_per_magnetic_atom": 0}, {"order": "spins opposed in half of the Mn–Mn pairs at 7.61 Å", "energy_meV_per_magnetic_atom": 12.3}, {"order": "spins opposed in 3/4 of the Mn–Mn pairs at 7.61 Å", "energy_meV_per_magnetic_atom": 16.5}, {"order": "spins opposed in all of the Mn–Mn pairs at 7.61 Å", "energy_meV_per_magnetic_atom": 24}]}, "ground_state": {"method": "r²SCAN", "program": "dft", "energy_above_hull_meV_per_atom": 84}, "notes_on_the_results": {"notes": ["By their coarse meshes of k-points, the list's energies can be several meV off.", "The pairs that O bridges at over 140° are Mn–O–Pa at 4.39 Å (180°); and Pa–O–Pa at 4.39 Å (180°).", "This is the lowest state found from eight collinear starts. The list's distances and energies, per Mn, are from rougher runs with fewer k-points, on the structure relaxed from parallel spins. With the full k-points, and relaxed only where that promised a gain, the best other state lies 12.3 meV per Mn higher.", "The Mn ions lie on a symmetry axis and, by a rough count from the net moment, may have their d level partly filled. Uniform strains that split it led to no clearly lower state, but no run started from a Jahn–Teller distortion that alternates from ion to ion. So r²SCAN could have missed a gap that needs such a distortion, or an order of the orbitals or charges.", "The ground state's Fermi level lies about 0.1 eV above a gap of about 1.6 eV, with 1 electron between them for every 20 atoms, and about 0.2 eV below a gap of about 0.5 eV, with 2 holes between them for every 20 atoms. A functional without exact exchange, or a high symmetry, can spread out a carrier that the real crystal traps. It is a half-metal, with its gap in the minority spin. r²SCAN puts the filled 5f levels of protactinium too high and the empty ones too low, which can close a gap, and then makes its magnetic order and spin polarisation unreliable."]}}